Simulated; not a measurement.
{"formula": "MnCO3", "space_group": "R-3c", "property": "the elastic constants, and the bulk, shear and Young's moduli", "method": {"name": "small strains, starting from the crystal as relaxed in r²SCAN+U (U = 1.7 eV on Mn)", "program": "our DFT code", "run_in": "r²SCAN+U", "as_run": ["Our DFT code strained the relaxed crystal, in r²SCAN+U."], "by_quantity": ["bulk modulus: r²SCAN+U, Hill's mean"], "in_general": "The cell is strained slightly along each independent direction, its atoms are relaxed, and the elastic constants are read from the stresses, in the ground state's own method and magnetic order. The moduli are Hill's means for a dense polycrystal at 0 K. They say how a perfect crystal gives at first, and nothing of when it yields or breaks. Our DFT code, VASP or ABINIT gives the forces and stresses, and our own scripts fit the constants to them. Outside our DFT code they also relax the atoms, and they correct VASP's stress for its cutoff."}, "notes": ["Our DFT code strained the relaxed crystal, in r²SCAN+U."], "structure": {"cell": {"a": 4.788, "c": 15.629}, "sites": [["Mn", "6b", 0, 0, 0], ["C", "6a", 0, 0, 0.25], ["O", "18e", 0.2686, 0, 0.25]], "relaxed_in": "r²SCAN+U (U = 1.7 eV on Mn)", "starting_structure": "a measured one from the Crystallography Open Database"}, "values": {"bulk_modulus_in_GPa": 110, "shear_modulus_in_GPa": 47, "Young's_modulus_in_GPa": 124}, "notes_on_the_results": {"notes": ["Elastic constants in GPa (atoms relaxed under strains of about 1%, x along a and y in the plane of a and b): C₁₁ = 216, C₁₂ = 91.6, C₁₃ = 74.2, C₃₃ = 125, C₄₄ = 42.8, C₁₄ = 17.6.", "A polycrystal, by Hill's mean: bulk modulus 110 GPa, shear modulus 47.2 GPa, Young's modulus 124 GPa, Poisson's ratio 0.31."]}, "run_times": {"this_calculation": ["Our DFT code, r²SCAN+U relaxation in a fixed cell for the elastic constants, 5 runs (10 atoms, 196 k-points, spin-polarised): from 36 s to 64 s (both of those: 6 steps) on 16 vCPUs, summing to 4.2 min."]}}